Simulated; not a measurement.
{"formula": "HoVO4", "space_group": "I4_1/amd", "property": "relaxed structure and ground state", "method": {"name": "SCAN", "program": "VASP 6.6.1", "in_general": "The crystal is relaxed with density functional theory in VASP, a plane-wave PAW code, using SCAN, a meta-GGA functional, with spin. DFT starts from a learned potential's guess (PET-MAD or PET-OMat) where that lies near the starting structure, and from the starting structure too where the guess goes far. A few collinear magnetic orders are tried wherever a moment survives, and the relaxation keeps the starting symmetry unless such an order lowers it. All this is at 0 K, for perfectly ordered crystals, without zero-point energy, spin–orbit coupling, a Hubbard U or long-range dispersion forces. VASP gives the energies, forces and stresses, and our own optimiser moves the atoms and the cell, with the stress corrected for the finite cutoff.", "caveats": ["Holding 4f in the core can leave false steps in formation energy against La and Lu, which keep it in the valence. We haven't measured them in SCAN. A frozen 4f shell overstates the lanthanides' contraction. In our r²SCAN tests against measured cells, insulators' volumes were typically 2% too large with Pr or Nd and 1 to 2% too small with Dy to Tm, against 0.5% too large with Y, La or Lu.", "Our PAW files hold the 4f electrons of Ho in the core, as those of a trivalent ion, so its 4f moments and levels are left out unless a method treats that shell by name."]}, "notes": ["Ho is calculated as trivalent, with its 4f electrons held in the core, so their moment and levels are left out.", "Holding 4f in the core can leave false steps in formation energy against La and Lu, which keep it in the valence. We haven't measured them in SCAN. A frozen 4f shell overstates the lanthanides' contraction. In our r²SCAN tests against measured cells, insulators' volumes were typically 2% too large with Pr or Nd and 1 to 2% too small with Dy to Tm, against 0.5% too large with Y, La or Lu."], "values": {"volume_Å3_per_atom": 12.96, "density_g_per_cm3": 5.98, "formation_energy_eV_per_atom": -3.324, "band_gap_eV": 3.33, "least_direct_gap_eV": 3.33, "magnetic_order_without_4f_moments": "none"}, "structure": {"origin_choice": 2, "cell": {"a": 7.058, "c": 6.243}, "sites": [["Ho", "4a", 0, 0.75, 0.125], ["V", "4b", 0, 0.25, 0.375], ["O", "16h", 0, 0.0645, 0.2005]], "relaxed_in": "SCAN", "starting_structure": "a measured one from the Crystallography Open Database", "before_relaxation": {"space_group": "I4_1/amd", "origin_choice": 2, "cell": {"a": 7.121, "c": 6.293}, "sites": [["Ho", "4a", 0, 0.75, 0.125], ["V", "4b", 0, 0.25, 0.375], ["O", "16h", 0, 0.064, 0.203]]}}, "measured": ["Measured at an unlisted temperature: a = 7.121 Å and c = 6.293 Å (Fuess and Kallel, Journal of Solid State Chemistry 5, 11, 1972; COD 1526061). The relaxed volume is 2.5% smaller. In the measured cell, the relaxed fractional coordinates put every atom within 0.02 Å of its measured place."], "notes_on_the_results": {"notes": ["Relaxed HoVO₄: space group I4_1/amd, 12 atoms in the primitive cell, 12.96 Å³ per atom, 5.98 g/cm³", "Neighbours: Ho has 8 O (4 at 2.27 and 4 at 2.42 Å) [distorted HoO₈ triangular dodecahedron]. V has 4 O at 1.70 Å [VO₄ tetrahedron, angles 100 to 114°]. O has 1 V at 1.70 Å and 2 Ho at 2.27 and 2.42 Å. The shortest Ho–V distance is 3.12 Å, Ho–Ho 3.86 Å and V–V 3.86 Å.", "Formation energy: −3.324 eV per atom, from hcp Ho (space group P6_3/mmc, with weak ferromagnetic 5d moments in SCAN), bcc V (space group Im-3m, ferromagnetic in SCAN, unlike the real metal) and O₂ molecules.", "Magnetism: no moments survive from a start with parallel spins. Ho's 4f moment is left out, since its 4f electrons are held in the core.", "Band gap (SCAN): 3.33 eV, direct, at Γ."]}, "run_times": {"this_calculation": ["VASP, SCAN single point, 2 runs (12 atoms): 4.5 min (5×5×5 k-mesh) and 4.8 min (3×3×3 k-mesh, spin-polarised, light settings) on 4 vCPUs (AMD EPYC).", "The learned potential PET-OMat, finite-difference Hessian to precondition DFT's relaxation (12 atoms): 9 s on 4 vCPUs (AMD EPYC).", "VASP, SCAN relaxation (12 atoms, 3×3×3 k-mesh, 3 steps): 4.9 min on 16 vCPUs (AMD EPYC).", "VASP, SCAN single point with band energies (12 atoms, 4×4×4 k-mesh, bands at 79 k-points): 5.2 min on 16 vCPUs (AMD EPYC).", "Together these used 3.3 vCPU-hours."]}}